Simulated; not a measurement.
{"formula": "Cs2Cu3HfF12", "space_group": "R-3m", "property": "Bader charges", "method": {"name": "r²SCAN+U (U = 3 eV on Cu), with Bader's analysis of the density", "program": "our DFT code", "known_error": "In our tests on over 100 crystals, our DFT code's and VASP's mean charges of an element differed by 0.01 e in the median, and by about 0.3 e at most, in perchlorates, where our DFT code's match a calculation with all the electrons."}, "notes": ["A Bader charge is not an oxidation state: in a salt it's usually smaller, and in an alloy it also counts how the atoms share the space.", "Our own script averages the atoms' charges, and gives any maximum of the density on a bond between two like atoms of a non-metal or metalloid to those atoms.", "The values leave out spin–orbit coupling.", "The remaining notes are on the crystal's structure and ground state.", "A non-collinear magnetic order, of which none was calculated, may be lower.", "In our tests on five chlorides and bromides, the gap in r²SCAN with a U was up to 1.5 eV too narrow. We have tested no fluoride, whose gap may be several eV too narrow.", "r²SCAN+U can choose the wrong magnetic order, or give one to a crystal that really has none."], "caution": "The crystal's structure or ground state is in some doubt; see the notes after the results.", "structure": {"cell": {"a": 7.159, "c": 20.383}, "sites": [["Cs", "6c", 0, 0, 0.3963], ["Cu", "9d", 0.5, 0, 0.5], ["Hf", "3a", 0, 0, 0], ["F", "18h", 0.13, 0.87, 0.1808], ["F", "18h", 0.1342, 0.8658, 0.9453]], "relaxed_in": "r²SCAN+U (U = 3 eV on Cu)", "starting_structure": "a calculated one from the Materials Cloud three-dimensional crystals database, as copied in the data set Massive Atomic Diversity"}, "values": {"mean_charges_e": {"Cs": 0.95, "Cu": 1.45, "Hf": 2.89, "F": -0.76}, "mean_basin_volumes_Å3": {"Cs": 37.9, "Cu": 9.1, "Hf": 9.7, "F": 15.2}}, "ground_state": {"method": "r²SCAN+U", "program": "our DFT code", "energy_above_hull_meV_per_atom": 1, "magnetic_order": "antiferromagnetic", "kind_of_order_is_decided_in_this_method": false}, "notes_on_the_results": {"notes": ["The remaining notes are on the crystal's structure and ground state.", "The magnetic order is undecided, since the lowest states are too close to rank with confidence.", "The gap depends on the order: in r²SCAN+U and on the same k-points, another state, with a net moment of 1.0 μB per formula unit, has a gap that is 0.17 eV narrower.", "In its magnetic order, a distortion shifts atoms by up to 0.02 Å, which is averaged out in the structure that is given."]}, "run_times": {"this_property": ["Our DFT code, r²SCAN+U single point with Bader charges (36 atoms, 100 k-points, spin-polarised): 2.0 min on 16 vCPUs (AMD EPYC)."]}}